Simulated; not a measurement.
{"material": "ScPd₂Ga on InP(001)", "family": "metallic compounds on III–V and II–VI semiconductors", "design": {"semiconductor": "InP", "face": "(001)", "contact": "ScPd2Ga"}, "name": "ScPd₂Ga on InP(001)", "semiconductor": "InP", "semiconductor_face": "(001)", "contact": "ScPd2Ga", "contact_structure": "relaxed from COD 1523491", "contact_space_group": "Fm-3m", "spin": "none, so any magnetic order is left out", "terminating_element": null, "segregated_element": null, "method": "Periodic cells of alternating semiconductor and contact, each with two interfaces and its own orientation of the contact, which takes the strain. The learned potential PET-MAD chose each cell's endings and arrangement. Our DFT code then relaxed all but the semiconductor's middle in r²SCAN (PAW, 480 eV). A barrier joins r²SCAN's Fermi level to the bulk's HSE06 band edges through the electrostatic potential in that middle, with spin–orbit coupling in the valence edge. It and the interface energy are means of the cell's two interfaces. The interface energy is against the bulk semiconductor and the strained contact, whose strain energy is the learned potential's, at the chemical potentials given, which are in the middle of any range that is left free, and against the pure element for any added atoms. That with no reservoir has each cell at the potentials that favour it least, of those that the two crystals allow. A relaxation has settled once its forces are under 0.12 eV/Å and the next step promises under 0.03 eV, or once they are under 0.35 eV/Å and two steps have gained under 0.03 eV.", "check_against_measurements": {"summary": "This method failed its comparison with measurements on such contacts. Against 47 published barriers of cleanly laid contacts on III–V crystals, nearly all pure metals and two on an antimony-covered face, it was 0.30 eV off (root mean square), and 0.19 eV too low on average. The difference between two contacts on one crystal was 0.22 eV off, which is worse than the 0.17 eV of predicting none, though the difference between two semiconductors under one metal did beat that. These compounds, the ordered alloys and interface energies are unchecked. So these values are this method's, and aren't known to be a real contact's.", "properties": {}}, "notes": ["every interface is clean and at 0 K; the search lets the outer 3 to 4 Å of each crystal mix, which for a reactive metal can take up most or all of the contact, as that may be only 11 Å thick", "the search is short and can miss the lowest arrangement, and the barriers have no image lowering or band bending", "the k-mesh is shifted to leave out the zone's centre, so states at a band's very edge aren't sampled; a negative barrier means that the Fermi level lies in the band, and its size is rough", "VASP supplied the band edges' small steps from the k-mesh to the true extrema, and the spin–orbit shift"], "caution": "Some of these results are doubtful; see the notes after them.", "electron_barrier_eV": 0.27, "hole_barrier_eV": 1.07, "hse06_band_gap_eV": 1.34, "interface_energy_J_per_m2": 0.26, "interface_energy_with_no_reservoir_J_per_m2": 1.2, "values_are": "means over the cells", "cells_without_a_result": 0, "barrier_standard_error_eV": 0.1, "barrier_standard_error_is": "from these cells' scatter", "chemical_potentials_against_the_elements_eV": {"In": -0.38, "P": -0.38, "Sc": -1.2, "Pd": -0.6, "Ga": -1.2}, "cells": [{"contact_face": "(100)", "contact_strains_percent": [-6.8, -6.8], "area_angstrom2": 69.7, "formula": "Ga16In33P38Pd32Sc21", "electron_barrier_eV": 0.28, "hole_barrier_eV": 1.05, "interface_energy_J_per_m2": 0.04, "k_mesh": [4, 4, 1], "largest_force_eV_per_angstrom": 0.112, "relaxation_settled": true, "thickest_mixed_layer_angstrom": 0.8, "contact_atoms": 69, "contact_atoms_over_3.6_angstrom_from_the_semiconductors": 39, "structure_from_the_learned_potential": {"lattice_angstrom": [[8.349, 0.0, 0.0], [0.0, 8.349, 0.0], [-2.091, -2.083, 41.972]], "species": ["Pd", "Pd", "Pd", "Pd", "Pd", "Pd", "Pd", "Pd", "P", "Ga", "Ga", "In", "Sc", "Sc", "Sc", "Sc", "P", "P", "P", "P", "In", "In", "In", "In", "P", "P", "P", "P", "In", "In", "In", "In", "P", "P", "P", "P", "In", "In", "In", "In", "P", "P", "P", "P", "In", "In", "In", "In", "P", "P", "P", "P", "In", "In", "In", "In", "P", "P", "P", "P", "In", "In", "In", "In", "P", "P", "P", "P", "In", "In", "In", "In", "P", "P", "P", "P", "In", "In", "In", "In", "P", "P", "P", "P", "Sc", "Sc", "Sc", "Sc", "Sc", "Ga", "Ga", "P", "Pd", "Pd", "Pd", "Pd", "Pd", "Pd", "Pd", "Pd", "Sc", "Sc", "Sc", "Sc", "Ga", "Ga", "Ga", "Ga", "Pd", "Pd", "Pd", "Pd", "Pd", "Pd", "Pd", "Pd", "Sc", "Sc", "Sc", "Sc", "Ga", "Ga", "Ga", "Ga", "Pd", "Pd", "Pd", "Pd", "Pd", "Pd", "Pd", "Pd", "Sc", "Sc", "Sc", "Sc", "Ga", "Ga", "Ga", "Ga"], "cartesian_positions_angstrom": [[4.161, 6.256, -15.725], [8.356, 6.256, -15.724], [4.179, 2.082, -15.716], [8.34, 2.08, -15.712], [2.086, 4.225, -15.646], [2.083, 8.292, -15.644], [6.26, 0.038, -15.392], [6.26, 4.127, -15.385], [2.086, 2.083, -14.301], [2.086, 6.258, -14.031], [6.257, 2.08, -13.926], [6.258, 6.259, -13.782], [3.962, 0.2, -13.542], [3.964, 3.971, -13.54], [0.206, 3.972, -13.542], [0.206, 0.197, -13.538], [0.145, 6.261, -12.081], [4.025, 6.262, -12.085], [4.352, 2.086, -11.806], [8.173, 2.087, -11.806], [2.085, 2.082, -10.474], [6.257, 6.259, -10.444], [2.085, 6.259, -10.301], [6.261, 2.086, -10.164], [2.088, 4.135, -8.896], [2.089, 0.033, -8.894], [6.262, 4.242, -8.838], [6.263, 8.278, -8.84], [4.163, 4.185, -7.383], [4.164, 8.338, -7.383], [0.012, 4.186, -7.383], [0.011, 8.338, -7.383], [4.164, 6.261, -5.901], [4.176, 2.086, -5.919], [0.012, 6.261, -5.901], [-0.0, 2.086, -5.919], [6.262, 2.087, -4.428], [6.262, 6.262, -4.428], [2.087, 2.087, -4.428], [2.087, 6.262, -4.428], [6.262, 4.174, -2.952], [6.262, 0.0, -2.952], [2.087, 4.174, -2.952], [2.087, 0.0, -2.952], [0.0, 8.349, -1.476], [0.0, 4.174, -1.476], [4.174, 8.349, -1.476], [4.174, 4.174, -1.476], [0.0, 2.087, 0.0], [0.0, 6.262, 0.0], [4.174, 2.087, 0.0], [4.174, 6.262, 0.0], [2.087, 6.262, 1.476], [2.087, 2.087, 1.476], [6.262, 6.262, 1.476], [6.262, 2.087, 1.476], [2.087, 0.0, 2.952], [2.087, 4.174, 2.952], [6.262, 0.0, 2.952], [6.262, 4.174, 2.952], [4.174, 4.174, 4.428], [4.174, 8.349, 4.428], [0.0, 4.174, 4.428], [0.0, 0.0, 4.428], [4.175, 6.256, 5.926], [4.175, 2.092, 5.926], [0.0, 6.248, 5.898], [0.0, 2.1, 5.898], [6.278, 2.106, 7.382], [6.278, 6.244, 7.382], [2.07, 2.107, 7.382], [2.07, 6.245, 7.382], [2.027, 8.35, 8.818], [6.33, 8.349, 8.818], [2.094, 4.175, 8.914], [6.249, 4.174, 8.914], [4.178, 8.348, 10.156], [8.346, 4.176, 10.374], [0.005, 0.0, 10.389], [4.171, 4.173, 10.448], [4.168, 6.42, 11.774], [4.168, 1.928, 11.775], [8.344, 2.155, 12.087], [8.344, 6.192, 12.09], [6.017, 2.337, 13.539], [2.318, 6.016, 13.541], [6.016, 6.017, 13.54], [2.316, 2.336, 13.539], [8.342, 0.001, 13.593], [4.164, 8.348, 13.901], [8.341, 4.174, 14.04], [4.167, 4.175, 14.301], [6.266, 0.003, 15.258], [2.067, 0.003, 15.258], [8.339, 6.314, 15.619], [8.34, 2.039, 15.621], [2.022, 4.175, 15.676], [6.312, 4.176, 15.678], [4.167, 2.074, 15.721], [4.167, 6.278, 15.725], [4.168, 0.002, 17.374], [4.167, 4.175, 17.422], [8.342, 0.001, 17.328], [8.342, 4.176, 17.424], [2.062, 2.052, 17.376], [2.061, 6.297, 17.376], [6.271, 2.051, 17.377], [6.271, 6.296, 17.379], [4.168, 2.078, 19.177], [4.167, 6.272, 19.176], [8.342, 2.07, 19.172], [8.342, 6.281, 19.174], [6.261, 0.0, 19.145], [6.256, 4.174, 19.171], [2.075, 0.001, 19.144], [2.079, 4.175, 19.17], [2.082, 6.267, 20.971], [2.081, 2.085, 20.971], [6.252, 6.267, 20.972], [6.253, 2.085, 20.971], [8.34, 8.349, 20.989], [8.34, 4.174, 20.974], [4.166, 8.349, 20.972], [4.166, 4.174, 20.945], [2.086, 0.0, 22.769], [2.102, 4.175, 22.766], [6.248, 0.001, 22.768], [6.231, 4.175, 22.766], [4.167, 6.254, 22.788], [4.167, 2.096, 22.787], [8.342, 6.266, 22.771], [8.342, 2.084, 22.773], [8.341, 4.176, 24.517], [8.341, 0.0, 24.544], [4.167, 4.174, 24.603], [4.168, 0.001, 24.574], [6.222, 6.258, 24.561], [6.222, 2.088, 24.562], [2.109, 6.258, 24.562], [2.11, 2.088, 24.56]]}, "structure_relaxed_in_r2scan": {"lattice_angstrom": [[8.349, 0.0, 0.0], [0.0, 8.349, 0.0], [-2.091, -2.083, 42.044]], "species": ["Pd", "Pd", "Pd", "Pd", "Pd", "Pd", "Pd", "Pd", "P", "Ga", "Ga", "In", "Sc", "Sc", "Sc", "Sc", "P", "P", "P", "P", "In", "In", "In", "In", "P", "P", "P", "P", "In", "In", "In", "In", "P", "P", "P", "P", "In", "In", "In", "In", "P", "P", "P", "P", "In", "In", "In", "In", "P", "P", "P", "P", "In", "In", "In", "In", "P", "P", "P", "P", "In", "In", "In", "In", "P", "P", "P", "P", "In", "In", "In", "In", "P", "P", "P", "P", "In", "In", "In", "In", "P", "P", "P", "P", "Sc", "Sc", "Sc", "Sc", "Sc", "Ga", "Ga", "P", "Pd", "Pd", "Pd", "Pd", "Pd", "Pd", "Pd", "Pd", "Sc", "Sc", "Sc", "Sc", "Ga", "Ga", "Ga", "Ga", "Pd", "Pd", "Pd", "Pd", "Pd", "Pd", "Pd", "Pd", "Sc", "Sc", "Sc", "Sc", "Ga", "Ga", "Ga", "Ga", "Pd", "Pd", "Pd", "Pd", "Pd", "Pd", "Pd", "Pd", "Sc", "Sc", "Sc", "Sc", "Ga", "Ga", "Ga", "Ga"], "cartesian_positions_angstrom": [[4.164, 6.259, -15.81], [8.353, 6.26, -15.811], [4.184, 2.084, -15.796], [8.333, 2.084, -15.796], [2.084, 4.225, -15.654], [2.084, 8.294, -15.652], [6.259, 0.025, -15.427], [6.259, 4.143, -15.428], [2.085, 2.085, -14.319], [2.082, 6.259, -14.113], [6.257, 2.084, -14.089], [6.26, 6.257, -13.856], [3.965, 0.213, -13.514], [3.965, 3.956, -13.515], [0.206, 3.954, -13.514], [0.205, 0.217, -13.513], [0.037, 6.26, -12.062], [4.14, 6.259, -12.058], [4.264, 2.086, -11.759], [8.265, 2.087, -11.755], [2.09, 2.086, -10.388], [6.261, 6.261, -10.396], [2.087, 6.26, -10.368], [6.263, 2.086, -10.218], [2.088, 4.174, -8.873], [2.089, -0.002, -8.873], [6.262, 4.218, -8.828], [6.263, 8.303, -8.828], [4.166, 4.19, -7.38], [4.166, 8.332, -7.38], [0.01, 4.19, -7.381], [0.01, 8.332, -7.381], [4.169, 6.261, -5.887], [4.172, 2.087, -5.914], [0.006, 6.261, -5.887], [0.003, 2.087, -5.914], [6.262, 2.087, -4.428], [6.262, 6.262, -4.428], [2.087, 2.087, -4.428], [2.087, 6.262, -4.428], [6.262, 4.174, -2.952], [6.262, 0.0, -2.952], [2.087, 4.174, -2.952], [2.087, 0.0, -2.952], [0.0, 8.349, -1.476], [0.0, 4.174, -1.476], [4.174, 8.349, -1.476], [4.174, 4.174, -1.476], [0.0, 2.087, 0.0], [0.0, 6.262, 0.0], [4.174, 2.087, 0.0], [4.174, 6.262, 0.0], [2.087, 6.262, 1.476], [2.087, 2.087, 1.476], [6.262, 6.262, 1.476], [6.262, 2.087, 1.476], [2.087, 0.0, 2.952], [2.087, 4.174, 2.952], [6.262, 0.0, 2.952], [6.262, 4.174, 2.952], [4.174, 4.174, 4.428], [4.174, 8.349, 4.428], [0.0, 4.174, 4.428], [0.0, 0.0, 4.428], [4.174, 6.261, 5.918], [4.174, 2.088, 5.918], [-0.0, 6.256, 5.887], [-0.0, 2.093, 5.887], [6.281, 2.097, 7.38], [6.281, 6.254, 7.38], [2.067, 2.097, 7.38], [2.067, 6.254, 7.38], [2.027, 8.35, 8.832], [6.322, 8.35, 8.832], [2.085, 4.176, 8.872], [6.263, 4.175, 8.871], [4.175, 8.351, 10.194], [8.348, 4.177, 10.358], [0.0, 0.002, 10.428], [4.174, 4.176, 10.382], [4.168, 6.358, 11.731], [4.169, 1.995, 11.732], [8.344, 2.235, 12.146], [8.344, 6.117, 12.148], [5.999, 2.338, 13.515], [2.339, 6.015, 13.514], [5.998, 6.015, 13.514], [2.339, 2.338, 13.515], [8.343, 0.002, 13.546], [4.168, 8.351, 14.004], [8.342, 4.177, 14.01], [4.168, 4.176, 14.32], [6.297, 0.002, 15.248], [2.039, 0.002, 15.249], [8.342, 6.311, 15.645], [8.342, 2.042, 15.645], [2.001, 4.177, 15.657], [6.334, 4.177, 15.658], [4.168, 2.066, 15.79], [4.168, 6.287, 15.789], [4.168, 0.002, 17.406], [4.167, 4.177, 17.445], [8.342, 0.002, 17.316], [8.342, 4.177, 17.413], [2.068, 2.05, 17.359], [2.068, 6.303, 17.359], [6.267, 2.05, 17.359], [6.267, 6.303, 17.36], [4.168, 2.088, 19.188], [4.168, 6.266, 19.188], [8.342, 2.071, 19.162], [8.342, 6.282, 19.163], [6.27, 0.002, 19.157], [6.271, 4.177, 19.2], [2.066, 0.002, 19.157], [2.065, 4.177, 19.2], [2.08, 6.263, 20.981], [2.08, 2.089, 20.981], [6.255, 6.263, 20.981], [6.255, 2.089, 20.981], [8.342, 8.351, 20.968], [8.342, 4.176, 20.987], [4.168, 8.351, 20.979], [4.168, 4.176, 20.976], [2.077, 0.002, 22.789], [2.098, 4.176, 22.804], [6.258, 0.002, 22.788], [6.237, 4.176, 22.804], [4.168, 6.253, 22.784], [4.168, 2.099, 22.785], [8.342, 6.26, 22.755], [8.342, 2.093, 22.756], [8.342, 4.176, 24.537], [8.342, 0.002, 24.554], [4.167, 4.176, 24.618], [4.168, 0.001, 24.563], [6.228, 6.267, 24.618], [6.228, 2.086, 24.619], [2.106, 6.267, 24.619], [2.107, 2.085, 24.618]]}}, {"contact_face": "(100)", "contact_strains_percent": [4.2, 4.2], "area_angstrom2": 87.1, "formula": "Ga16In40P43Pd39Sc20", "electron_barrier_eV": 0.06, "hole_barrier_eV": 1.28, "interface_energy_J_per_m2": 0.31, "rough_electron_barriers_at_the_semiconductors_upper_and_lower_faces_from_the_field_in_its_middle_eV": [0.12, 0.0], "k_mesh": [4, 4, 1], "largest_force_eV_per_angstrom": 0.084, "relaxation_settled": true, "thickest_mixed_layer_angstrom": 2.9, "contact_atoms": 75, "contact_atoms_over_3.6_angstrom_from_the_semiconductors": 41, "structure_from_the_learned_potential": {"lattice_angstrom": [[4.174, 8.349, 0.0], [-8.349, 4.174, 0.0], [1.313, 0.166, 37.836]], "species": ["Pd", "Pd", "Pd", "Pd", "Pd", "Pd", "Pd", "Pd", "Sc", "Ga", "Sc", "Ga", "Ga", "Ga", "Sc", "Sc", "P", "P", "Pd", "Pd", "Pd", "Pd", "Pd", "P", "Pd", "Pd", "P", "P", "Sc", "Sc", "In", "In", "In", "In", "In", "P", "P", "P", "P", "P", "In", "In", "In", "In", "In", "P", "P", "P", "P", "P", "In", "In", "In", "In", "In", "P", "P", "P", "P", "P", "In", "In", "In", "In", "In", "P", "P", "P", "P", "P", "In", "In", "In", "In", "In", "P", "P", "P", "P", "P", "In", "In", "In", "In", "In", "P", "P", "P", "P", "P", "In", "In", "In", "In", "In", "P", "P", "P", "P", "P", "In", "In", "In", "In", "Sc", "In", "Sc", "P", "P", "Pd", "Pd", "P", "Pd", "Pd", "Pd", "Pd", "Pd", "Pd", "Sc", "Sc", "Sc", "Ga", "Sc", "Ga", "Ga", "Ga", "Pd", "Pd", "Pd", "Pd", "Pd", "Pd", "Pd", "Pd", "Sc", "Sc", "Sc", "Sc", "Ga", "Ga", "Ga", "Ga", "Pd", "Pd", "Pd", "Pd", "Pd", "Pd", "Pd", "Pd", "Sc", "Sc", "Sc", "Sc", "Ga", "Ga", "Ga", "Ga"], "cartesian_positions_angstrom": [[-4.327, 7.051, -16.23], [-2.28, 11.188, -16.12], [-1.65, 7.842, -16.191], [0.584, 1.644, -15.97], [1.772, 8.753, -16.018], [-5.374, 10.052, -15.894], [-3.478, 3.351, -15.995], [-0.652, 4.259, -15.913], [0.389, 6.561, -14.805], [-2.382, 5.752, -14.764], [-5.353, 5.168, -14.656], [-0.667, 9.621, -14.682], [-4.151, 12.044, -14.542], [1.52, 3.836, -14.382], [-3.692, 8.713, -14.055], [-1.507, 2.415, -14.014], [1.67, 8.332, -13.506], [-3.835, 3.5, -13.485], [-2.066, 11.208, -13.18], [-1.449, 7.673, -13.104], [-7.376, 5.663, -13.073], [2.379, 5.998, -13.042], [-0.431, 4.838, -12.781], [-5.206, 6.825, -12.544], [-3.226, 5.594, -12.482], [0.268, 9.793, -12.263], [-3.838, 10.356, -11.852], [-0.467, 2.74, -11.536], [3.263, 8.454, -11.483], [-4.108, 8.177, -10.661], [1.248, 6.001, -10.617], [-1.57, 6.212, -10.506], [-1.522, 10.464, -10.416], [-6.616, 6.21, -10.361], [-2.628, 2.272, -10.094], [2.101, 8.225, -9.041], [-6.178, 8.344, -8.918], [-2.095, 8.337, -8.923], [-6.276, 4.152, -8.914], [-2.142, 4.336, -8.748], [0.041, 8.319, -7.434], [-4.24, 4.253, -7.332], [-4.131, 8.372, -7.307], [-0.046, -0.038, -7.457], [-0.002, 4.13, -7.374], [-4.178, 2.08, -5.956], [-4.188, 6.3, -5.861], [-4.176, 10.466, -5.906], [0.007, 2.032, -5.939], [0.018, 6.249, -5.937], [2.087, 6.262, -4.428], [-2.087, 2.087, -4.428], [-2.087, 6.262, -4.428], [-2.087, 10.436, -4.428], [-6.262, 6.262, -4.428], [2.087, 8.349, -2.952], [-2.087, 4.174, -2.952], [-2.087, 8.349, -2.952], [-6.262, 4.174, -2.952], [2.087, 4.174, -2.952], [-4.174, 8.349, -1.476], [0.0, 0.0, -1.476], [0.0, 4.174, -1.476], [0.0, 8.349, -1.476], [-4.174, 4.174, -1.476], [-4.174, 10.436, 0.0], [0.0, 2.087, 0.0], [0.0, 6.262, 0.0], [-4.174, 2.087, 0.0], [-4.174, 6.262, 0.0], [-2.087, 6.262, 1.476], [-2.087, 10.436, 1.476], [-6.262, 6.262, 1.476], [2.087, 6.262, 1.476], [-2.087, 2.087, 1.476], [-2.087, 8.349, 2.952], [-6.262, 4.174, 2.952], [2.087, 4.174, 2.952], [2.087, 8.349, 2.952], [-2.087, 4.174, 2.952], [0.0, 4.174, 4.428], [0.0, 8.349, 4.428], [-4.174, 4.174, 4.428], [-4.174, 8.349, 4.428], [0.0, 0.0, 4.428], [-0.02, 6.267, 5.914], [-4.181, 2.071, 5.913], [-4.185, 6.283, 5.974], [-4.177, 10.43, 5.874], [0.049, 2.083, 5.911], [-6.275, 6.311, 7.482], [2.096, 6.256, 7.318], [-2.051, 2.046, 7.326], [-2.073, 6.337, 7.441], [-2.122, 10.519, 7.349], [-2.091, 4.138, 8.765], [-6.319, 4.176, 8.914], [-2.201, 8.491, 8.898], [2.396, 8.228, 8.901], [1.885, 4.274, 8.981], [0.132, 8.818, 9.812], [-4.149, 4.098, 10.244], [-0.259, 3.691, 10.483], [-3.765, 12.192, 10.917], [1.778, 6.474, 10.957], [-5.264, 7.78, 11.185], [-2.429, 8.496, 11.504], [-0.875, 6.199, 11.641], [-3.297, 2.045, 11.754], [-3.246, 5.952, 12.135], [1.0, 2.085, 12.24], [-5.4, 4.986, 12.501], [0.056, 8.242, 12.611], [-4.402, 10.131, 12.723], [-1.39, 10.804, 12.706], [2.812, 8.922, 12.828], [-1.683, 3.599, 12.869], [1.044, 4.84, 12.968], [-7.375, 3.94, 14.171], [-5.196, 7.706, 14.157], [-1.117, 6.011, 14.286], [1.886, 6.968, 14.236], [-3.256, 1.848, 14.384], [-2.298, 9.263, 14.438], [-0.012, 2.607, 14.488], [-3.935, 4.936, 14.528], [-4.507, 10.066, 15.717], [-5.259, 3.072, 15.884], [-0.258, 8.145, 15.792], [-1.948, 3.77, 15.869], [1.035, 4.643, 15.821], [-1.216, 0.569, 15.829], [-3.108, 7.218, 15.864], [-6.213, 5.886, 15.983], [-3.997, 5.05, 17.379], [-0.011, 2.601, 17.381], [-2.226, 9.367, 17.351], [1.773, 6.905, 17.238], [-7.438, 3.828, 17.253], [-3.251, 1.71, 17.316], [-5.258, 8.039, 17.312], [-1.07, 5.857, 17.284], [-3.201, 7.261, 18.796], [1.0, 4.691, 18.834], [-5.151, 3.043, 18.816], [-1.181, 0.524, 18.802], [-6.134, 6.043, 18.93], [-2.109, 3.617, 18.823], [-4.458, 10.172, 18.799], [-0.333, 7.972, 18.748], [-3.243, 1.599, 20.265], [-7.337, 3.885, 20.256], [-1.164, 5.753, 20.231], [-5.298, 8.136, 20.488], [-2.194, 9.368, 20.298], [1.81, 6.918, 20.2], [-4.113, 5.018, 20.318], [-0.125, 2.578, 20.313]]}, "structure_relaxed_in_r2scan": {"lattice_angstrom": [[4.174, 8.349, 0.0], [-8.349, 4.174, 0.0], [1.341, 0.192, 37.808]], "species": ["Pd", "Pd", "Pd", "Pd", "Pd", "Pd", "Pd", "Pd", "Sc", "Ga", "Sc", "Ga", "Ga", "Ga", "Sc", "Sc", "P", "P", "Pd", "Pd", "Pd", "Pd", "Pd", "P", "Pd", "Pd", "P", "P", "Sc", "Sc", "In", "In", "In", "In", "In", "P", "P", "P", "P", "P", "In", "In", "In", "In", "In", "P", "P", "P", "P", "P", "In", "In", "In", "In", "In", "P", "P", "P", "P", "P", "In", "In", "In", "In", "In", "P", "P", "P", "P", "P", "In", "In", "In", "In", "In", "P", "P", "P", "P", "P", "In", "In", "In", "In", "In", "P", "P", "P", "P", "P", "In", "In", "In", "In", "In", "P", "P", "P", "P", "P", "In", "In", "In", "In", "Sc", "In", "Sc", "P", "P", "Pd", "Pd", "P", "Pd", "Pd", "Pd", "Pd", "Pd", "Pd", "Sc", "Sc", "Sc", "Ga", "Sc", "Ga", "Ga", "Ga", "Pd", "Pd", "Pd", "Pd", "Pd", "Pd", "Pd", "Pd", "Sc", "Sc", "Sc", "Sc", "Ga", "Ga", "Ga", "Ga", "Pd", "Pd", "Pd", "Pd", "Pd", "Pd", "Pd", "Pd", "Sc", "Sc", "Sc", "Sc", "Ga", "Ga", "Ga", "Ga"], "cartesian_positions_angstrom": [[-4.38, 7.101, -16.18], [-2.329, 11.183, -16.101], [-1.65, 7.81, -16.17], [0.626, 1.618, -15.958], [1.711, 8.75, -16.012], [-5.35, 10.021, -15.885], [-3.524, 3.37, -16.009], [-0.638, 4.231, -15.929], [0.41, 6.505, -14.789], [-2.353, 5.722, -14.728], [-5.333, 5.192, -14.638], [-0.678, 9.617, -14.689], [-4.189, 12.014, -14.531], [1.584, 3.802, -14.423], [-3.676, 8.671, -14.033], [-1.48, 2.422, -14.037], [1.625, 8.336, -13.529], [-3.79, 3.493, -13.515], [-2.014, 11.219, -13.155], [-1.378, 7.646, -13.106], [-7.4, 5.614, -13.062], [2.416, 5.994, -13.071], [-0.45, 4.815, -12.805], [-5.214, 6.833, -12.489], [-3.257, 5.582, -12.456], [0.294, 9.795, -12.241], [-3.811, 10.415, -11.885], [-0.441, 2.72, -11.514], [3.178, 8.436, -11.5], [-4.17, 8.268, -10.656], [1.216, 5.964, -10.665], [-1.59, 6.276, -10.521], [-1.52, 10.477, -10.418], [-6.611, 6.203, -10.33], [-2.601, 2.272, -10.069], [2.098, 8.218, -9.021], [-6.197, 8.356, -8.89], [-2.109, 8.354, -8.913], [-6.256, 4.143, -8.889], [-2.135, 4.37, -8.766], [0.039, 8.322, -7.45], [-4.217, 4.26, -7.338], [-4.133, 8.382, -7.31], [-0.038, -0.05, -7.466], [-0.017, 4.134, -7.378], [-4.177, 2.083, -5.945], [-4.185, 6.306, -5.853], [-4.174, 10.465, -5.884], [0.005, 2.034, -5.929], [0.013, 6.257, -5.924], [2.087, 6.262, -4.428], [-2.087, 2.087, -4.428], [-2.087, 6.262, -4.428], [-2.087, 10.436, -4.428], [-6.262, 6.262, -4.428], [2.087, 8.349, -2.952], [-2.087, 4.174, -2.952], [-2.087, 8.349, -2.952], [-6.262, 4.174, -2.952], [2.087, 4.174, -2.952], [-4.174, 8.349, -1.476], [0.0, 0.0, -1.476], [0.0, 4.174, -1.476], [0.0, 8.349, -1.476], [-4.174, 4.174, -1.476], [-4.174, 10.436, 0.0], [0.0, 2.087, 0.0], [0.0, 6.262, 0.0], [-4.174, 2.087, 0.0], [-4.174, 6.262, 0.0], [-2.087, 6.262, 1.476], [-2.087, 10.436, 1.476], [-6.262, 6.262, 1.476], [2.087, 6.262, 1.476], [-2.087, 2.087, 1.476], [-2.087, 8.349, 2.952], [-6.262, 4.174, 2.952], [2.087, 4.174, 2.952], [2.087, 8.349, 2.952], [-2.087, 4.174, 2.952], [0.0, 4.174, 4.428], [0.0, 8.349, 4.428], [-4.174, 4.174, 4.428], [-4.174, 8.349, 4.428], [0.0, 0.0, 4.428], [-0.016, 6.265, 5.896], [-4.173, 2.073, 5.906], [-4.181, 6.274, 5.96], [-4.178, 10.432, 5.863], [0.049, 2.081, 5.898], [-6.272, 6.298, 7.486], [2.09, 6.224, 7.328], [-2.041, 2.028, 7.34], [-2.059, 6.308, 7.443], [-2.121, 10.506, 7.357], [-2.079, 4.117, 8.784], [-6.314, 4.166, 8.914], [-2.211, 8.462, 8.868], [2.372, 8.219, 8.892], [1.882, 4.25, 8.978], [0.109, 8.832, 9.805], [-4.14, 4.14, 10.271], [-0.24, 3.752, 10.537], [-3.744, 12.202, 10.949], [1.779, 6.52, 10.983], [-5.258, 7.781, 11.189], [-2.458, 8.501, 11.491], [-0.908, 6.223, 11.655], [-3.253, 2.039, 11.754], [-3.28, 5.942, 12.184], [1.032, 2.075, 12.244], [-5.416, 4.914, 12.538], [0.092, 8.243, 12.508], [-4.382, 10.15, 12.723], [-1.422, 10.763, 12.607], [2.826, 8.936, 12.864], [-1.742, 3.62, 12.93], [1.078, 4.835, 12.929], [-7.363, 3.922, 14.194], [-5.162, 7.732, 14.182], [-1.078, 6.034, 14.305], [1.897, 6.949, 14.242], [-3.302, 1.855, 14.387], [-2.276, 9.3, 14.439], [-0.037, 2.598, 14.468], [-3.916, 4.952, 14.537], [-4.467, 10.077, 15.719], [-5.244, 3.101, 15.906], [-0.241, 8.177, 15.817], [-1.96, 3.793, 15.863], [1.033, 4.62, 15.787], [-1.266, 0.558, 15.815], [-3.042, 7.225, 15.851], [-6.236, 5.875, 15.948], [-4.02, 5.096, 17.394], [-0.015, 2.591, 17.364], [-2.208, 9.376, 17.349], [1.775, 6.872, 17.228], [-7.455, 3.836, 17.246], [-3.254, 1.74, 17.312], [-5.259, 8.038, 17.302], [-1.072, 5.851, 17.286], [-3.174, 7.289, 18.788], [0.933, 4.689, 18.83], [-5.169, 3.069, 18.807], [-1.212, 0.516, 18.761], [-6.187, 6.04, 18.926], [-2.076, 3.626, 18.79], [-4.441, 10.204, 18.814], [-0.32, 7.946, 18.763], [-3.252, 1.627, 20.226], [-7.356, 3.901, 20.251], [-1.2, 5.764, 20.236], [-5.285, 8.133, 20.424], [-2.157, 9.398, 20.289], [1.783, 6.912, 20.175], [-4.131, 5.053, 20.312], [-0.138, 2.563, 20.33]]}}, {"contact_face": "(110)", "contact_strains_percent": [-1.2, -6.8], "area_angstrom2": 104.6, "formula": "Ga20In48P54Pd45Sc25", "electron_barrier_eV": 0.2, "hole_barrier_eV": 1.14, "interface_energy_J_per_m2": 0.28, "rough_electron_barriers_at_the_semiconductors_upper_and_lower_faces_from_the_field_in_its_middle_eV": [0.37, 0.02], "k_mesh": [4, 2, 1], "largest_force_eV_per_angstrom": 0.044, "relaxation_settled": true, "thickest_mixed_layer_angstrom": 3.1, "contact_atoms": 90, "contact_atoms_over_3.6_angstrom_from_the_semiconductors": 48, "structure_from_the_learned_potential": {"lattice_angstrom": [[4.174, 4.174, 0.0], [-12.523, 12.523, 0.0], [-6.78, 4.74, 38.42]], "species": ["Ga", "Ga", "Ga", "Ga", "Pd", "Pd", "Pd", "Pd", "Pd", "Pd", "Pd", "Sc", "Pd", "Sc", "Sc", "Sc", "P", "P", "Sc", "Pd", "Pd", "Ga", "In", "Sc", "Sc", "P", "Pd", "P", "P", "P", "Pd", "Sc", "In", "In", "In", "Pd", "In", "In", "P", "P", "P", "P", "P", "P", "In", "In", "In", "In", "In", "In", "P", "P", "P", "P", "P", "P", "In", "In", "In", "In", "In", "In", "P", "P", "P", "P", "P", "P", "In", "In", "In", "In", "In", "In", "P", "P", "P", "P", "P", "P", "In", "In", "In", "In", "In", "In", "P", "P", "P", "P", "P", "P", "In", "In", "In", "In", "In", "In", "P", "P", "P", "P", "P", "P", "In", "In", "In", "In", "In", "In", "P", "P", "P", "P", "P", "P", "In", "In", "In", "In", "In", "Sc", "In", "Sc", "P", "P", "P", "P", "P", "Pd", "Sc", "Sc", "Sc", "Ga", "Ga", "Pd", "Pd", "Pd", "Pd", "Pd", "Pd", "Pd", "Ga", "P", "Pd", "Pd", "Pd", "Sc", "Pd", "Pd", "Pd", "Sc", "Pd", "Sc", "Sc", "Pd", "Ga", "Ga", "Ga", "Ga", "Sc", "Sc", "Sc", "Sc", "Pd", "Pd", "Pd", "Pd", "Pd", "Pd", "Pd", "Pd", "Ga", "Ga", "Ga", "Ga", "Sc", "Sc", "Sc", "Sc", "Pd", "Pd", "Pd", "Pd", "Pd", "Pd", "Pd", "Pd", "Ga", "Ga", "Ga", "Ga"], "cartesian_positions_angstrom": [[-9.543, 13.173, -15.522], [-6.229, 10.002, -15.378], [-0.114, 3.666, -15.447], [-3.284, 6.893, -14.954], [-6.894, 12.621, -15.386], [2.487, 3.219, -15.694], [-5.788, 7.383, -15.18], [0.359, 1.026, -15.584], [-2.944, 4.251, -15.299], [-3.668, 9.49, -15.074], [-8.99, 10.61, -15.376], [1.877, 5.833, -15.306], [-0.873, 6.128, -14.792], [-4.311, 12.276, -14.674], [-7.364, 15.102, -14.338], [-1.079, 9.077, -13.822], [-2.95, 10.805, -13.081], [0.565, 7.025, -13.141], [1.636, 2.024, -13.388], [-8.947, 12.6, -13.164], [0.779, 4.565, -13.037], [3.362, 4.54, -13.158], [-6.677, 11.201, -12.889], [-4.989, 8.538, -12.764], [-1.959, 4.793, -12.712], [-9.231, 10.172, -12.813], [-7.593, 8.667, -11.733], [-3.906, 6.281, -11.674], [-8.665, 14.704, -11.955], [-0.243, 2.535, -11.762], [-0.256, 8.065, -11.131], [-2.235, 10.266, -10.68], [1.65, 6.12, -10.511], [-6.407, 14.59, -10.586], [-5.533, 10.495, -10.333], [-4.229, 8.085, -9.974], [1.856, 2.147, -10.226], [-1.822, 6.171, -9.977], [-1.896, 8.453, -8.929], [-6.657, 8.267, -9.406], [-6.293, 12.556, -8.984], [-10.468, 12.46, -8.986], [-2.066, 3.983, -8.778], [2.073, 4.219, -8.826], [-4.199, 12.604, -7.472], [-8.366, 12.502, -7.474], [0.069, 8.369, -7.276], [-4.17, 8.395, -7.365], [4.201, 4.141, -7.405], [0.023, 4.128, -7.314], [-8.34, 10.457, -5.938], [-8.354, 14.572, -5.946], [-4.178, 6.314, -5.892], [-4.182, 10.501, -5.958], [0.013, 2.029, -5.896], [-0.006, 6.24, -5.885], [-6.262, 6.262, -4.428], [-6.262, 10.436, -4.428], [2.087, 6.262, -4.428], [-2.087, 6.262, -4.428], [-6.262, 14.611, -4.428], [-10.436, 14.611, -4.428], [-6.262, 8.349, -2.952], [-6.262, 12.524, -2.952], [-2.087, 4.174, -2.952], [-2.087, 8.349, -2.952], [-10.436, 12.524, -2.952], [2.087, 4.174, -2.952], [0.0, 8.349, -1.476], [-4.174, 8.349, -1.476], [4.174, 4.174, -1.476], [0.0, 4.174, -1.476], [-4.174, 12.524, -1.476], [-8.349, 12.524, -1.476], [-4.174, 6.262, 0.0], [-4.174, 10.436, 0.0], [0.0, 2.087, 0.0], [0.0, 6.262, 0.0], [-8.349, 10.436, 0.0], [-8.349, 14.611, 0.0], [2.087, 6.262, 1.476], [-2.087, 6.262, 1.476], [-6.262, 14.611, 1.476], [-10.436, 14.611, 1.476], [-2.087, 10.436, 1.476], [-6.262, 10.436, 1.476], [-2.087, 4.174, 2.952], [-2.087, 8.349, 2.952], [-10.436, 12.524, 2.952], [2.087, 4.174, 2.952], [-6.262, 8.349, 2.952], [-6.262, 12.524, 2.952], [4.174, 4.174, 4.428], [0.0, 4.174, 4.428], [-4.174, 12.524, 4.428], [-8.349, 12.524, 4.428], [0.0, 8.349, 4.428], [-4.174, 8.349, 4.428], [0.023, 2.086, 5.91], [-0.044, 6.265, 5.865], [-8.38, 10.442, 5.942], [-8.304, 14.608, 5.951], [-4.197, 6.269, 5.906], [-4.171, 10.42, 5.883], [-6.255, 14.552, 7.54], [-10.403, 14.509, 7.394], [-2.12, 10.517, 7.38], [-6.254, 10.504, 7.371], [2.05, 6.328, 7.27], [-2.111, 6.269, 7.344], [-1.929, 8.358, 8.789], [1.928, 4.221, 8.667], [-2.214, 4.187, 8.84], [-10.326, 12.525, 9.047], [-5.744, 12.465, 8.918], [-6.371, 8.386, 8.926], [-4.087, 8.395, 9.998], [4.018, 4.295, 10.005], [-0.122, 4.182, 10.195], [-4.179, 4.201, 10.504], [-7.04, 11.272, 10.695], [-9.969, 12.961, 11.688], [-6.522, 13.884, 12.134], [-6.94, 8.201, 11.485], [-4.361, 6.447, 11.955], [0.312, 2.1, 11.689], [-0.179, 6.118, 11.921], [-8.734, 15.194, 11.966], [-4.312, 10.331, 11.671], [-8.364, 10.638, 12.868], [-2.051, 7.328, 13.333], [1.529, 4.149, 12.975], [-5.455, 11.369, 13.76], [-0.658, 2.163, 13.876], [-3.698, 5.02, 13.874], [-7.783, 12.961, 14.373], [-10.541, 14.215, 14.245], [-4.683, 8.707, 13.473], [0.865, 6.751, 14.001], [-2.178, 9.97, 13.167], [-1.134, 4.77, 14.061], [-8.444, 16.043, 14.177], [-10.11, 11.749, 14.38], [-7.146, 8.799, 14.03], [-2.773, 6.334, 15.967], [2.314, 5.11, 15.711], [0.412, 3.277, 15.978], [-8.452, 10.159, 15.912], [-0.766, 8.384, 15.916], [-3.824, 11.687, 16.097], [-6.966, 14.741, 16.542], [-5.39, 6.96, 15.451], [-5.809, 9.639, 16.099], [0.733, 0.704, 16.449], [-2.199, 3.623, 16.273], [-9.107, 12.697, 16.749], [2.999, 2.69, 16.436], [-0.186, 5.853, 16.274], [-3.283, 9.02, 15.673], [-6.408, 12.226, 16.407], [-4.72, 10.541, 18.415], [-7.976, 13.607, 18.998], [1.479, 4.39, 18.414], [-1.765, 7.512, 18.41], [-4.334, 7.907, 17.905], [-7.387, 11.003, 18.484], [1.936, 1.755, 18.707], [-1.211, 4.903, 18.542], [0.869, 6.979, 18.646], [-2.132, 10.095, 17.821], [-5.232, 13.193, 18.494], [4.065, 3.788, 18.824], [-3.792, 5.346, 18.335], [-6.848, 8.456, 18.373], [-10.085, 11.528, 18.784], [-0.634, 2.286, 18.676], [-8.421, 10.216, 20.958], [1.178, 0.637, 21.028], [-2.138, 3.801, 20.806], [-5.263, 6.832, 20.413], [-3.746, 11.635, 20.775], [-6.822, 14.787, 21.17], [2.597, 5.295, 21.009], [-0.647, 8.394, 20.882], [-2.57, 6.451, 20.95], [-5.826, 9.512, 20.708], [-8.537, 12.846, 21.813], [0.571, 3.278, 20.935], [-3.231, 9.01, 20.472], [-6.256, 12.124, 20.772], [3.098, 2.748, 21.06], [0.0, 5.822, 20.893]]}, "structure_relaxed_in_r2scan": {"lattice_angstrom": [[4.174, 4.174, 0.0], [-12.523, 12.523, 0.0], [-6.821, 4.837, 38.491]], "species": ["Ga", "Ga", "Ga", "Ga", "Pd", "Pd", "Pd", "Pd", "Pd", "Pd", "Pd", "Sc", "Pd", "Sc", "Sc", "Sc", "P", "P", "Sc", "Pd", "Pd", "Ga", "In", "Sc", "Sc", "P", "Pd", "P", "P", "P", "Pd", "Sc", "In", "In", "In", "Pd", "In", "In", "P", "P", "P", "P", "P", "P", "In", "In", "In", "In", "In", "In", "P", "P", "P", "P", "P", "P", "In", "In", "In", "In", "In", "In", "P", "P", "P", "P", "P", "P", "In", "In", "In", "In", "In", "In", "P", "P", "P", "P", "P", "P", "In", "In", "In", "In", "In", "In", "P", "P", "P", "P", "P", "P", "In", "In", "In", "In", "In", "In", "P", "P", "P", "P", "P", "P", "In", "In", "In", "In", "In", "In", "P", "P", "P", "P", "P", "P", "In", "In", "In", "In", "In", "Sc", "In", "Sc", "P", "P", "P", "P", "P", "Pd", "Sc", "Sc", "Sc", "Ga", "Ga", "Pd", "Pd", "Pd", "Pd", "Pd", "Pd", "Pd", "Ga", "P", "Pd", "Pd", "Pd", "Sc", "Pd", "Pd", "Pd", "Sc", "Pd", "Sc", "Sc", "Pd", "Ga", "Ga", "Ga", "Ga", "Sc", "Sc", "Sc", "Sc", "Pd", "Pd", "Pd", "Pd", "Pd", "Pd", "Pd", "Pd", "Ga", "Ga", "Ga", "Ga", "Sc", "Sc", "Sc", "Sc", "Pd", "Pd", "Pd", "Pd", "Pd", "Pd", "Pd", "Pd", "Ga", "Ga", "Ga", "Ga"], "cartesian_positions_angstrom": [[-9.529, 13.157, -15.458], [-6.214, 10.003, -15.452], [-0.113, 3.624, -15.507], [-3.239, 6.893, -14.838], [-6.889, 12.63, -15.358], [2.445, 3.146, -15.771], [-5.788, 7.42, -15.188], [0.376, 0.99, -15.546], [-2.746, 4.187, -15.21], [-3.629, 9.498, -15.123], [-8.984, 10.623, -15.358], [1.924, 5.733, -15.259], [-0.765, 6.12, -14.869], [-4.309, 12.298, -14.614], [-7.324, 15.109, -14.258], [-1.038, 9.102, -13.852], [-2.913, 10.807, -13.076], [0.516, 7.089, -13.077], [1.69, 2.171, -13.375], [-9.033, 12.57, -13.076], [0.84, 4.708, -12.82], [3.412, 4.642, -13.062], [-6.748, 11.21, -12.918], [-4.924, 8.622, -12.79], [-1.909, 4.811, -12.713], [-9.272, 10.119, -12.805], [-7.526, 8.683, -11.7], [-3.905, 6.345, -11.712], [-8.641, 14.664, -11.935], [-0.173, 2.636, -11.728], [-0.273, 8.103, -11.042], [-2.205, 10.327, -10.696], [1.728, 6.095, -10.551], [-6.391, 14.569, -10.572], [-5.414, 10.576, -10.404], [-4.175, 8.14, -9.96], [1.901, 2.151, -10.202], [-1.885, 6.186, -9.99], [-1.867, 8.477, -8.984], [-6.606, 8.301, -9.369], [-6.281, 12.54, -8.964], [-10.467, 12.451, -8.976], [-2.127, 3.988, -8.809], [2.067, 4.227, -8.789], [-4.183, 12.592, -7.484], [-8.358, 12.484, -7.472], [0.029, 8.362, -7.271], [-4.268, 8.392, -7.382], [4.205, 4.134, -7.393], [-0.019, 4.109, -7.343], [-8.343, 10.443, -5.926], [-8.354, 14.56, -5.938], [-4.181, 6.313, -5.891], [-4.184, 10.494, -5.95], [0.008, 2.031, -5.888], [-0.015, 6.225, -5.886], [-6.262, 6.262, -4.428], [-6.262, 10.436, -4.428], [2.087, 6.262, -4.428], [-2.087, 6.262, -4.428], [-6.262, 14.611, -4.428], [-10.436, 14.611, -4.428], [-6.262, 8.349, -2.952], [-6.262, 12.524, -2.952], [-2.087, 4.174, -2.952], [-2.087, 8.349, -2.952], [-10.436, 12.524, -2.952], [2.087, 4.174, -2.952], [0.0, 8.349, -1.476], [-4.174, 8.349, -1.476], [4.174, 4.174, -1.476], [0.0, 4.174, -1.476], [-4.174, 12.524, -1.476], [-8.349, 12.524, -1.476], [-4.174, 6.262, 0.0], [-4.174, 10.436, 0.0], [0.0, 2.087, 0.0], [0.0, 6.262, 0.0], [-8.349, 10.436, 0.0], [-8.349, 14.611, 0.0], [2.087, 6.262, 1.476], [-2.087, 6.262, 1.476], [-6.262, 14.611, 1.476], [-10.436, 14.611, 1.476], [-2.087, 10.436, 1.476], [-6.262, 10.436, 1.476], [-2.087, 4.174, 2.952], [-2.087, 8.349, 2.952], [-10.436, 12.524, 2.952], [2.087, 4.174, 2.952], [-6.262, 8.349, 2.952], [-6.262, 12.524, 2.952], [4.174, 4.174, 4.428], [0.0, 4.174, 4.428], [-4.174, 12.524, 4.428], [-8.349, 12.524, 4.428], [0.0, 8.349, 4.428], [-4.174, 8.349, 4.428], [0.021, 2.09, 5.892], [-0.044, 6.27, 5.859], [-8.39, 10.442, 5.932], [-8.305, 14.612, 5.933], [-4.206, 6.275, 5.898], [-4.17, 10.424, 5.876], [-6.272, 14.548, 7.55], [-10.404, 14.516, 7.378], [-2.121, 10.533, 7.39], [-6.259, 10.528, 7.36], [2.058, 6.34, 7.263], [-2.116, 6.291, 7.34], [-1.922, 8.379, 8.788], [1.943, 4.231, 8.639], [-2.189, 4.208, 8.818], [-10.304, 12.543, 9.02], [-5.75, 12.469, 8.902], [-6.358, 8.414, 8.907], [-4.076, 8.427, 9.999], [4.032, 4.34, 9.966], [-0.088, 4.236, 10.174], [-4.154, 4.191, 10.481], [-7.078, 11.316, 10.701], [-10.052, 13.015, 11.698], [-6.597, 13.942, 12.21], [-6.884, 8.178, 11.486], [-4.322, 6.42, 11.949], [0.261, 2.142, 11.638], [-0.173, 6.162, 11.899], [-8.794, 15.256, 11.923], [-4.305, 10.359, 11.67], [-8.385, 10.635, 12.869], [-2.058, 7.271, 13.354], [1.528, 4.086, 12.975], [-5.461, 11.382, 13.752], [-0.656, 2.088, 13.85], [-3.696, 4.953, 13.897], [-7.772, 12.956, 14.438], [-10.529, 14.187, 14.246], [-4.698, 8.671, 13.413], [0.838, 6.674, 14.014], [-2.137, 9.899, 13.139], [-1.145, 4.685, 14.08], [-8.415, 15.956, 14.186], [-10.071, 11.737, 14.413], [-7.19, 8.829, 13.985], [-2.746, 6.259, 15.988], [2.344, 5.065, 15.726], [0.405, 3.228, 16.0], [-8.454, 10.097, 15.976], [-0.784, 8.307, 15.897], [-3.815, 11.647, 16.082], [-6.963, 14.704, 16.595], [-5.385, 6.936, 15.396], [-5.787, 9.605, 16.062], [0.772, 0.664, 16.437], [-2.206, 3.563, 16.315], [-9.065, 12.674, 16.848], [3.025, 2.654, 16.438], [-0.165, 5.804, 16.296], [-3.279, 9.002, 15.6], [-6.404, 12.164, 16.434], [-4.707, 10.478, 18.396], [-7.937, 13.588, 19.143], [1.487, 4.392, 18.379], [-1.796, 7.502, 18.503], [-4.341, 7.839, 17.796], [-7.39, 10.97, 18.55], [1.959, 1.741, 18.72], [-1.211, 4.882, 18.579], [0.871, 6.986, 18.777], [-2.117, 10.056, 17.768], [-5.228, 13.16, 18.522], [4.085, 3.782, 18.832], [-3.806, 5.306, 18.285], [-6.842, 8.413, 18.337], [-10.078, 11.493, 18.828], [-0.618, 2.28, 18.666], [-8.485, 10.187, 21.01], [1.194, 0.61, 21.079], [-2.164, 3.876, 20.906], [-5.226, 6.842, 20.377], [-3.792, 11.64, 20.746], [-6.883, 14.732, 21.51], [2.611, 5.331, 20.945], [-0.677, 8.43, 21.048], [-2.562, 6.522, 21.112], [-5.85, 9.546, 20.696], [-8.679, 12.804, 21.782], [0.574, 3.295, 20.876], [-3.214, 9.051, 20.585], [-6.299, 12.115, 21.01], [3.103, 2.783, 21.124], [0.011, 5.854, 21.006]]}}, {"contact_face": "(100)", "contact_strains_percent": [-6.8, -6.8], "area_angstrom2": 87.1, "formula": "Ga15In40P45Pd40Sc20", "electron_barrier_eV": 0.53, "hole_barrier_eV": 0.81, "interface_energy_J_per_m2": 0.41, "rough_electron_barriers_at_the_semiconductors_upper_and_lower_faces_from_the_field_in_its_middle_eV": [0.47, 0.59], "k_mesh": [4, 4, 1], "largest_force_eV_per_angstrom": 0.053, "relaxation_settled": true, "thickest_mixed_layer_angstrom": 2.6, "contact_atoms": 75, "contact_atoms_over_3.6_angstrom_from_the_semiconductors": 38, "structure_from_the_learned_potential": {"lattice_angstrom": [[4.174, 8.349, 0.0], [-8.349, 4.174, 0.0], [-0.192, -3.512, 38.73]], "species": ["Pd", "Pd", "Pd", "Pd", "Pd", "Pd", "Pd", "Pd", "Pd", "Pd", "P", "P", "P", "P", "Sc", "P", "Sc", "Sc", "Sc", "Sc", "P", "In", "In", "In", "In", "In", "P", "P", "P", "P", "P", "In", "In", "In", "In", "In", "P", "P", "P", "P", "P", "In", "In", "In", "In", "In", "P", "P", "P", "P", "P", "In", "In", "In", "In", "In", "P", "P", "P", "P", "P", "In", "In", "In", "In", "In", "P", "P", "P", "P", "P", "In", "In", "In", "In", "In", "P", "P", "P", "P", "P", "In", "In", "In", "In", "In", "P", "P", "P", "P", "P", "Pd", "In", "In", "In", "In", "In", "P", "P", "Pd", "Pd", "P", "Pd", "Pd", "Pd", "Pd", "P", "Pd", "Pd", "Pd", "Sc", "Sc", "Sc", "Sc", "Sc", "Ga", "Ga", "Ga", "Ga", "Ga", "Pd", "Pd", "Pd", "Pd", "Pd", "Pd", "Pd", "Pd", "Pd", "Pd", "Sc", "Sc", "Sc", "Sc", "Sc", "Ga", "Ga", "Ga", "Ga", "Ga", "Pd", "Pd", "Pd", "Pd", "Pd", "Pd", "Pd", "Pd", "Pd", "Pd", "Sc", "Sc", "Sc", "Sc", "Sc", "Ga", "Ga", "Ga", "Ga", "Ga"], "cartesian_positions_angstrom": [[-4.066, 3.483, -15.198], [2.7, 8.274, -14.75], [-6.463, 6.664, -15.027], [-1.171, 2.983, -15.269], [-3.563, 6.391, -15.098], [-0.749, 5.898, -15.137], [-3.174, 9.244, -15.077], [-0.307, 8.878, -14.983], [2.128, 5.392, -15.003], [-6.88, 3.804, -14.651], [-2.375, 4.624, -13.566], [0.847, 7.078, -13.654], [-4.852, 7.98, -13.465], [0.068, 1.445, -13.56], [-2.865, 1.971, -13.219], [-1.594, 10.463, -13.086], [-4.411, 10.577, -13.044], [0.368, 4.109, -13.135], [-1.966, 7.566, -13.067], [-4.985, 5.25, -13.018], [0.293, 6.323, -11.656], [-2.738, 10.46, -10.422], [-2.508, 6.151, -10.428], [-5.938, 6.269, -10.416], [-2.34, 2.022, -10.368], [2.483, 6.332, -10.194], [-2.122, 8.361, -8.991], [-6.286, 4.139, -8.909], [-6.238, 8.321, -8.866], [-2.07, 4.138, -8.881], [2.144, 8.401, -8.734], [-0.05, 8.355, -7.43], [-4.185, 4.132, -7.405], [-4.138, 8.327, -7.379], [0.058, 0.028, -7.31], [0.008, 4.198, -7.394], [-4.183, 2.068, -5.908], [-4.172, 6.23, -5.92], [-4.168, 10.42, -5.897], [0.011, 2.127, -5.887], [-0.009, 6.283, -5.923], [2.087, 6.262, -4.428], [-2.087, 2.087, -4.428], [-2.087, 6.262, -4.428], [-2.087, 10.436, -4.428], [-6.262, 6.262, -4.428], [2.087, 8.349, -2.952], [-2.087, 4.174, -2.952], [-2.087, 8.349, -2.952], [-6.262, 4.174, -2.952], [2.087, 4.174, -2.952], [-4.174, 8.349, -1.476], [0.0, 0.0, -1.476], [0.0, 4.174, -1.476], [0.0, 8.349, -1.476], [-4.174, 4.174, -1.476], [-4.174, 10.436, 0.0], [0.0, 2.087, 0.0], [0.0, 6.262, 0.0], [-4.174, 2.087, 0.0], [-4.174, 6.262, 0.0], [-2.087, 6.262, 1.476], [-2.087, 10.436, 1.476], [-6.262, 6.262, 1.476], [2.087, 6.262, 1.476], [-2.087, 2.087, 1.476], [-2.087, 8.349, 2.952], [-6.262, 4.174, 2.952], [2.087, 4.174, 2.952], [2.087, 8.349, 2.952], [-2.087, 4.174, 2.952], [0.0, 4.174, 4.428], [0.0, 8.349, 4.428], [-4.174, 4.174, 4.428], [-4.174, 8.349, 4.428], [0.0, 0.0, 4.428], [0.013, 6.258, 5.895], [-4.186, 2.09, 5.903], [-4.149, 6.267, 5.91], [-4.214, 10.432, 5.941], [0.01, 2.08, 5.888], [-6.253, 6.259, 7.352], [2.04, 6.297, 7.452], [-2.076, 2.08, 7.357], [-2.051, 6.295, 7.383], [-2.104, 10.47, 7.381], [-2.017, 4.179, 8.832], [-6.335, 8.311, 8.864], [-6.26, 4.201, 8.887], [1.943, 8.411, 8.896], [-1.957, 8.373, 8.92], [0.108, 9.067, 10.233], [-4.111, 3.754, 10.219], [-4.214, 8.167, 10.262], [-0.072, 0.095, 10.288], [0.009, 4.031, 10.49], [-1.266, 6.916, 11.14], [-4.374, 10.322, 11.75], [-2.614, 1.352, 11.876], [-0.437, 2.039, 12.191], [-2.44, 9.11, 12.481], [-3.241, 4.92, 12.686], [1.876, 5.334, 12.555], [-4.377, 2.672, 12.625], [-6.98, 3.56, 12.746], [-4.521, 7.101, 12.781], [-6.554, 5.877, 12.749], [-0.822, 4.975, 12.913], [2.783, 7.92, 13.143], [0.028, 8.18, 13.155], [-2.071, 7.0, 14.415], [0.904, 3.548, 14.455], [-4.288, 10.068, 14.478], [-5.051, 4.627, 14.582], [-2.567, 1.347, 14.688], [1.087, 6.496, 14.703], [-1.358, 9.964, 14.735], [0.344, 0.668, 14.814], [-2.1, 4.161, 14.994], [-4.725, 7.385, 15.263], [-6.398, 6.103, 16.653], [-0.452, 5.382, 16.5], [-2.956, 8.672, 16.554], [2.807, 7.79, 16.35], [-3.876, 2.873, 16.5], [-2.622, 11.538, 16.442], [-0.843, 2.422, 16.47], [-3.387, 5.737, 16.646], [2.361, 4.949, 16.548], [-0.103, 8.251, 16.309], [-4.694, 7.438, 18.337], [1.184, 6.67, 18.3], [-1.316, 9.912, 18.276], [0.243, 0.648, 18.312], [-2.119, 4.044, 18.295], [-4.269, 10.327, 18.288], [1.578, 9.503, 18.237], [-5.132, 4.475, 18.317], [0.754, 3.671, 18.327], [-1.725, 7.0, 18.3], [2.407, 4.918, 20.081], [-0.102, 8.26, 20.082], [-2.607, 11.551, 20.106], [-0.89, 2.411, 20.083], [-3.413, 5.737, 20.003], [-6.371, 6.135, 20.06], [-0.481, 5.349, 20.088], [-3.017, 8.673, 20.068], [2.857, 7.768, 20.22], [-3.849, 2.835, 20.016], [-4.224, 10.18, 22.03], [1.56, 9.554, 21.799], [-5.054, 4.496, 21.869], [0.791, 3.668, 21.935], [-1.813, 7.037, 21.888], [0.367, 0.699, 21.847], [-2.137, 4.114, 21.796], [-4.698, 7.368, 21.889], [1.127, 6.553, 21.889], [-1.35, 9.938, 21.849]]}, "structure_relaxed_in_r2scan": {"lattice_angstrom": [[4.174, 8.349, 0.0], [-8.349, 4.174, 0.0], [-0.158, -3.547, 38.763]], "species": ["Pd", "Pd", "Pd", "Pd", "Pd", "Pd", "Pd", "Pd", "Pd", "Pd", "P", "P", "P", "P", "Sc", "P", "Sc", "Sc", "Sc", "Sc", "P", "In", "In", "In", "In", "In", "P", "P", "P", "P", "P", "In", "In", "In", "In", "In", "P", "P", "P", "P", "P", "In", "In", "In", "In", "In", "P", "P", "P", "P", "P", "In", "In", "In", "In", "In", "P", "P", "P", "P", "P", "In", "In", "In", "In", "In", "P", "P", "P", "P", "P", "In", "In", "In", "In", "In", "P", "P", "P", "P", "P", "In", "In", "In", "In", "In", "P", "P", "P", "P", "P", "Pd", "In", "In", "In", "In", "In", "P", "P", "Pd", "Pd", "P", "Pd", "Pd", "Pd", "Pd", "P", "Pd", "Pd", "Pd", "Sc", "Sc", "Sc", "Sc", "Sc", "Ga", "Ga", "Ga", "Ga", "Ga", "Pd", "Pd", "Pd", "Pd", "Pd", "Pd", "Pd", "Pd", "Pd", "Pd", "Sc", "Sc", "Sc", "Sc", "Sc", "Ga", "Ga", "Ga", "Ga", "Ga", "Pd", "Pd", "Pd", "Pd", "Pd", "Pd", "Pd", "Pd", "Pd", "Pd", "Sc", "Sc", "Sc", "Sc", "Sc", "Ga", "Ga", "Ga", "Ga", "Ga"], "cartesian_positions_angstrom": [[-4.091, 3.532, -15.2], [2.912, 8.03, -14.698], [-6.39, 6.594, -14.958], [-1.202, 3.047, -15.361], [-3.527, 6.442, -15.126], [-0.751, 5.949, -15.102], [-3.278, 9.327, -15.128], [-0.454, 8.873, -15.086], [2.128, 5.366, -15.02], [-6.752, 3.86, -14.329], [-2.336, 4.589, -13.597], [0.859, 7.205, -13.7], [-4.839, 7.957, -13.436], [-0.025, 1.483, -13.671], [-2.824, 1.823, -13.315], [-1.588, 10.386, -13.057], [-4.392, 10.477, -12.941], [0.368, 4.096, -13.196], [-1.957, 7.585, -13.051], [-4.798, 5.336, -12.902], [0.344, 6.285, -11.727], [-2.718, 10.442, -10.333], [-2.53, 6.163, -10.448], [-5.977, 6.312, -10.41], [-2.342, 2.045, -10.434], [2.446, 6.346, -10.144], [-2.109, 8.326, -8.964], [-6.304, 4.171, -8.901], [-6.256, 8.334, -8.84], [-2.094, 4.144, -8.917], [2.132, 8.444, -8.754], [-0.04, 8.353, -7.418], [-4.191, 4.126, -7.419], [-4.145, 8.321, -7.372], [0.043, 0.04, -7.308], [-0.022, 4.196, -7.403], [-4.181, 2.073, -5.905], [-4.174, 6.222, -5.918], [-4.172, 10.422, -5.899], [0.006, 2.134, -5.881], [-0.011, 6.277, -5.917], [2.087, 6.262, -4.428], [-2.087, 2.087, -4.428], [-2.087, 6.262, -4.428], [-2.087, 10.436, -4.428], [-6.262, 6.262, -4.428], [2.087, 8.349, -2.952], [-2.087, 4.174, -2.952], [-2.087, 8.349, -2.952], [-6.262, 4.174, -2.952], [2.087, 4.174, -2.952], [-4.174, 8.349, -1.476], [0.0, 0.0, -1.476], [0.0, 4.174, -1.476], [0.0, 8.349, -1.476], [-4.174, 4.174, -1.476], [-4.174, 10.436, 0.0], [0.0, 2.087, 0.0], [0.0, 6.262, 0.0], [-4.174, 2.087, 0.0], [-4.174, 6.262, 0.0], [-2.087, 6.262, 1.476], [-2.087, 10.436, 1.476], [-6.262, 6.262, 1.476], [2.087, 6.262, 1.476], [-2.087, 2.087, 1.476], [-2.087, 8.349, 2.952], [-6.262, 4.174, 2.952], [2.087, 4.174, 2.952], [2.087, 8.349, 2.952], [-2.087, 4.174, 2.952], [0.0, 4.174, 4.428], [0.0, 8.349, 4.428], [-4.174, 4.174, 4.428], [-4.174, 8.349, 4.428], [0.0, 0.0, 4.428], [0.006, 6.26, 5.892], [-4.185, 2.092, 5.904], [-4.158, 6.274, 5.913], [-4.232, 10.438, 5.92], [-0.004, 2.086, 5.885], [-6.268, 6.296, 7.344], [2.036, 6.295, 7.443], [-2.081, 2.086, 7.371], [-2.058, 6.331, 7.381], [-2.131, 10.472, 7.348], [-2.039, 4.212, 8.835], [-6.334, 8.335, 8.885], [-6.272, 4.216, 8.839], [1.951, 8.394, 8.904], [-1.966, 8.408, 8.901], [0.099, 9.051, 10.23], [-4.153, 3.605, 10.134], [-4.198, 8.078, 10.271], [-0.054, 0.067, 10.256], [-0.021, 4.02, 10.484], [-1.267, 6.912, 11.182], [-4.342, 10.304, 11.744], [-2.627, 1.317, 11.864], [-0.459, 2.01, 12.181], [-2.452, 9.104, 12.502], [-3.152, 4.848, 12.793], [1.946, 5.328, 12.53], [-4.365, 2.663, 12.582], [-6.989, 3.553, 12.662], [-4.484, 7.038, 12.788], [-6.563, 5.851, 12.783], [-0.736, 4.967, 12.959], [2.777, 7.929, 13.17], [0.01, 8.233, 13.222], [-2.064, 6.989, 14.435], [0.922, 3.525, 14.453], [-4.284, 10.043, 14.45], [-5.021, 4.614, 14.559], [-2.562, 1.38, 14.732], [1.071, 6.476, 14.652], [-1.326, 10.011, 14.745], [0.361, 0.662, 14.813], [-2.102, 4.187, 15.049], [-4.725, 7.362, 15.262], [-6.372, 6.065, 16.711], [-0.416, 5.39, 16.528], [-2.965, 8.67, 16.576], [2.799, 7.776, 16.32], [-3.881, 2.928, 16.604], [-2.641, 11.52, 16.453], [-0.796, 2.438, 16.478], [-3.384, 5.758, 16.717], [2.373, 4.954, 16.545], [-0.107, 8.249, 16.302], [-4.7, 7.447, 18.363], [1.199, 6.664, 18.333], [-1.329, 9.908, 18.271], [0.234, 0.616, 18.319], [-2.072, 4.08, 18.317], [-4.278, 10.312, 18.293], [1.582, 9.511, 18.18], [-5.134, 4.477, 18.352], [0.781, 3.664, 18.329], [-1.706, 7.014, 18.299], [2.405, 4.91, 20.141], [-0.108, 8.268, 20.093], [-2.619, 11.513, 20.133], [-0.875, 2.41, 20.072], [-3.385, 5.748, 20.02], [-6.384, 6.109, 20.055], [-0.466, 5.381, 20.186], [-3.013, 8.671, 20.1], [2.882, 7.717, 20.321], [-3.824, 2.835, 19.984], [-4.177, 10.14, 22.138], [1.577, 9.566, 21.79], [-5.056, 4.454, 21.884], [0.787, 3.637, 21.986], [-1.83, 7.081, 21.975], [0.383, 0.691, 21.901], [-2.146, 4.112, 21.813], [-4.731, 7.323, 21.847], [1.116, 6.564, 21.965], [-1.308, 9.94, 21.872]]}}], "notes_on_the_results": {"notes": ["in cells 1, 3 and 4 the two interfaces together are rich in the semiconductor's anions, as the search could choose among a face's endings and add atoms; a real contact with fewer to draw on could have another barrier", "at electron barriers under 0.09 eV the Fermi level is inside r²SCAN's own conduction band, whose electrons may hold the barrier up", "in 3 of its 4 cells the two crystals have mixed, so the interface isn't abrupt: the barrier there is that of the mixed layer found, and not of the contact's own crystal and face, and the interface energy includes the heat of that reaction, as far as this thin cell and short search let it go", "the search could add or remove atoms at the chemical potentials given, as if from a reservoir, and the interface energy includes what that gained; had the two crystals been their only source, with pure elements left over, the same cells would give 1.20 J/m², or less if those elements reacted in turn"]}, "run_times": ["structure search with the learned potential PET-MAD, 5 runs (140 to 200 atoms): 834 to 934 s each on 16 vCPUs (AMD EPYC).", "r²SCAN relaxation in our DFT code, 4 runs (140 to 192 atoms): 178 to 456 s each on 16 vCPUs (AMD EPYC, Intel Xeon).", "r²SCAN single point in our DFT code (140 atoms): 2,353 s on 16 vCPUs (Intel Xeon).", "r²SCAN single point in our DFT code, 3 runs (158 to 192 atoms): 149 to 168 s each on 60 vCPUs (AMD EPYC)."]}